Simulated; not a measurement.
{"series": "Selective deposition: MoCl₅ [molybdenum pentachloride] on a layer of each inhibitor on bare RuO₂(110)", "what_changes": "the inhibitor", "about": "These values are gathered from the members' own records, and the series may have further members that aren't given here. A pair of members is compared in the methods that have both. The methods disagree on it if two put it in opposite orders, each by more than any stated margin, and it's otherwise too close to tell if one is within that margin. Signs are counted likewise. A percentage is null where the mean size is within the margin. Agreement between methods doesn't show that they're right.", "quantities": [{"quantity": "the whole precursor's adsorption energy on the full layer, in eV", "methods_and_checks": ["Plane-wave PAW DFT on slabs in the DFT code. Learned potentials proposed the structures, r²SCAN+rVV10 converged them, and any other method is a single point on those. Energies have no zero-point terms. Each member has the fastest of its searched reactions, by transition-state theory at 250 °C and 10 Pa, so the sort can change along the series. A product can fall back until its by-product leaves, or until a further step uses it up, which is assumed to take a second. An H atom that splits off an arriving molecule on a metal is assumed not to return. The layer is one packing in a small periodic cell, on an ideal slab, and a missing molecule repeats in every cell. A real layer has a range of gaps, and boundaries and dirt, and can spread aside to make room. A co-reactant can also change it, as by hydrolysing a silane's remaining ligands. So these numbers don't say whether a real film grows. No barrier in a layer has been checked against a measurement. Forty cases on layers were searched again, from another seed and with twice the effort. In r²SCAN+rVV10, 76 bound states moved by 0.06 eV on average (5% of the binding), and three were lower by 0.2 to 0.9 eV. 126 reactions' tops moved by 0.15 eV (13% of their mean distance from the gas's level): 12 were lower by 0.2 to 1.3 eV, and 14 higher by 0.2 to 1.0. So the fastest rate at 250 °C moved over a hundredfold on 17 of 75 faces. Both searches share their potentials and their rules for sites, and can miss the same path. These are calculated steps on ideal slabs, and no forecast of whether or where a film grows, even where the methods agree. A rule that we built on such steps called 22 of 50 published cases of selective deposition rightly (44%), where always saying “no selectivity” gets 25."], "members": [{"member": "SiMe₃(NMe₂) [(dimethylamino)trimethylsilane]", "note": "It's held by a transfer of charge, with no bond, and so this depends on its coverage.", "r²SCAN+rVV10": -1.21, "rev-vdW-DF2": -1.04, "optB88-vdW": -1.28}, {"member": "aniline", "r²SCAN+rVV10": -2.9, "rev-vdW-DF2": -2.53, "optB88-vdW": -2.83}], "agreement": {"margin": 0.1, "all methods": {"on_each_member's_sign": {"agree": 2, "disagree": 0}, "on_each_pair's_order": {"agree": 1, "disagree": 0}}, "rev-vdW-DF2 against r²SCAN+rVV10": {"on_each_member's_sign": {"agree": 2, "disagree": 0}, "on_each_pair's_order": {"agree": 1, "disagree": 0}, "mean_difference": 0.27, "mean_absolute_difference_as_percent_of_the_mean_size": 13.1, "mean_absolute_difference_in_changes_between_members_as_percent_of_their_mean_size": 11.8}, "optB88-vdW against r²SCAN+rVV10": {"on_each_member's_sign": {"agree": 2, "disagree": 0}, "on_each_pair's_order": {"agree": 1, "disagree": 0}, "mean_difference": 0.0, "mean_absolute_difference_as_percent_of_the_mean_size": 3.4, "mean_absolute_difference_in_changes_between_members_as_percent_of_their_mean_size": 8.3}}}, {"quantity": "the energy of the fastest reaction's top on the full layer, from the reactants, in eV", "methods_and_checks": ["Plane-wave PAW DFT on slabs in the DFT code. Learned potentials proposed the structures, r²SCAN+rVV10 converged them, and any other method is a single point on those. Energies have no zero-point terms. Each member has the fastest of its searched reactions, by transition-state theory at 250 °C and 10 Pa, so the sort can change along the series. A product can fall back until its by-product leaves, or until a further step uses it up, which is assumed to take a second. An H atom that splits off an arriving molecule on a metal is assumed not to return. The layer is one packing in a small periodic cell, on an ideal slab, and a missing molecule repeats in every cell. A real layer has a range of gaps, and boundaries and dirt, and can spread aside to make room. A co-reactant can also change it, as by hydrolysing a silane's remaining ligands. So these numbers don't say whether a real film grows. No barrier in a layer has been checked against a measurement. Forty cases on layers were searched again, from another seed and with twice the effort. In r²SCAN+rVV10, 76 bound states moved by 0.06 eV on average (5% of the binding), and three were lower by 0.2 to 0.9 eV. 126 reactions' tops moved by 0.15 eV (13% of their mean distance from the gas's level): 12 were lower by 0.2 to 1.3 eV, and 14 higher by 0.2 to 1.0. So the fastest rate at 250 °C moved over a hundredfold on 17 of 75 faces. Both searches share their potentials and their rules for sites, and can miss the same path. These are calculated steps on ideal slabs, and no forecast of whether or where a film grows, even where the methods agree. A rule that we built on such steps called 22 of 50 published cases of selective deposition rightly (44%), where always saying “no selectivity” gets 25."], "members": [{"member": "SiMe₃(NMe₂) [(dimethylamino)trimethylsilane]", "note": "MoCl₅ → MoCl₄* + Cl*. Its product has a MoOCl₄ with no bond to the face or the layer. Whether that would stay wasn't calculated. Somewhere on its path other bonds changed too, or an inhibitor was pushed up.", "r²SCAN+rVV10": 0.24, "rev-vdW-DF2": 0.3, "optB88-vdW": 0.04}, {"member": "aniline", "note": "MoCl₅ → MoCl₄* + Cl*. Its top is a constrained structure, and no saddle. Somewhere on its path inhibitors have moved across the face, with no barrier calculated for that.", "r²SCAN+rVV10": -2.83, "rev-vdW-DF2": -2.57, "optB88-vdW": -2.83}], "agreement": {"margin": 0.1, "all methods": {"on_each_member's_sign": {"agree": 1, "disagree": 0, "too_close_to_tell": 1}, "on_each_pair's_order": {"agree": 1, "disagree": 0}}, "rev-vdW-DF2 against r²SCAN+rVV10": {"on_each_member's_sign": {"agree": 2, "disagree": 0}, "on_each_pair's_order": {"agree": 1, "disagree": 0}, "mean_difference": 0.16, "mean_absolute_difference_as_percent_of_the_mean_size": 10.4, "mean_absolute_difference_in_changes_between_members_as_percent_of_their_mean_size": 6.5}, "optB88-vdW against r²SCAN+rVV10": {"on_each_member's_sign": {"agree": 1, "disagree": 0, "too_close_to_tell": 1}, "on_each_pair's_order": {"agree": 1, "disagree": 0}, "mean_difference": -0.1, "mean_absolute_difference_as_percent_of_the_mean_size": 6.5, "mean_absolute_difference_in_changes_between_members_as_percent_of_their_mean_size": 6.5}}}, {"quantity": "the whole precursor's adsorption energy on the layer with one molecule missing, in eV", "methods_and_checks": ["Plane-wave PAW DFT on slabs in the DFT code. Learned potentials proposed the structures, r²SCAN+rVV10 converged them, and any other method is a single point on those. Energies have no zero-point terms. Each member has the fastest of its searched reactions, by transition-state theory at 250 °C and 10 Pa, so the sort can change along the series. A product can fall back until its by-product leaves, or until a further step uses it up, which is assumed to take a second. An H atom that splits off an arriving molecule on a metal is assumed not to return. The layer is one packing in a small periodic cell, on an ideal slab, and a missing molecule repeats in every cell. A real layer has a range of gaps, and boundaries and dirt, and can spread aside to make room. A co-reactant can also change it, as by hydrolysing a silane's remaining ligands. So these numbers don't say whether a real film grows. No barrier in a layer has been checked against a measurement. Forty cases on layers were searched again, from another seed and with twice the effort. In r²SCAN+rVV10, 76 bound states moved by 0.06 eV on average (5% of the binding), and three were lower by 0.2 to 0.9 eV. 126 reactions' tops moved by 0.15 eV (13% of their mean distance from the gas's level): 12 were lower by 0.2 to 1.3 eV, and 14 higher by 0.2 to 1.0. So the fastest rate at 250 °C moved over a hundredfold on 17 of 75 faces. Both searches share their potentials and their rules for sites, and can miss the same path. These are calculated steps on ideal slabs, and no forecast of whether or where a film grows, even where the methods agree. A rule that we built on such steps called 22 of 50 published cases of selective deposition rightly (44%), where always saying “no selectivity” gets 25."], "members": [{"member": "SiMe₃(NMe₂) [(dimethylamino)trimethylsilane]", "r²SCAN+rVV10": -3.0, "rev-vdW-DF2": -3.07, "optB88-vdW": -3.3}, {"member": "aniline", "note": "The full layer's own pose binds less well without the missing molecule.", "r²SCAN+rVV10": -2.68, "rev-vdW-DF2": -2.47, "optB88-vdW": -2.71}], "agreement": {"margin": 0.1, "all methods": {"on_each_member's_sign": {"agree": 2, "disagree": 0}, "on_each_pair's_order": {"agree": 1, "disagree": 0}}, "rev-vdW-DF2 against r²SCAN+rVV10": {"on_each_member's_sign": {"agree": 2, "disagree": 0}, "on_each_pair's_order": {"agree": 1, "disagree": 0}, "mean_difference": 0.07, "mean_absolute_difference_as_percent_of_the_mean_size": 4.9, "mean_absolute_difference_in_changes_between_members_as_percent_of_their_mean_size": 87.5}, "optB88-vdW against r²SCAN+rVV10": {"on_each_member's_sign": {"agree": 2, "disagree": 0}, "on_each_pair's_order": {"agree": 1, "disagree": 0}, "mean_difference": -0.165, "mean_absolute_difference_as_percent_of_the_mean_size": 5.8, "mean_absolute_difference_in_changes_between_members_as_percent_of_their_mean_size": 84.4}}}]}